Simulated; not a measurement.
{"formula": "Au2Zn7", "space_group": "P-3m1", "property": "electric field gradients and quadrupole couplings", "method": {"name": "r²SCAN", "program": "dft", "known_error": "In our tests on 74 crystals, 83 quadrupole couplings of various elements lay typically 10% from the measured ones, and within 25% four times in five, though small ones can be far off."}, "notes": ["Spin–orbit coupling is left out, which can move the gradients at and beside Au. In our tests it moved some heavy elements' by next to nothing, and Bi's in Bi₂Se₃ by over half."], "caution": "Some of these results are doubtful; see the notes after them.", "values": {"sites": null}, "structure": {"cell": {"a": 4.375, "c": 8.027}, "sites": [["Au", "2d", "1/3", "2/3", 0.2247], ["Zn", "1a", 0, 0, 0], ["Zn", "2c", 0, 0, 0.3362], ["Zn", "2d", "1/3", "2/3", 0.5571], ["Zn", "2d", "1/3", "2/3", 0.8913]], "relaxed_in": "r²SCAN", "starting_structure": "a calculated one from the Alexandria database"}, "ground_state": {"method": "r²SCAN", "program": "dft", "energy_above_hull_meV_per_atom": 91, "magnetic_order": "none"}, "notes_on_the_results": {"notes": ["The gradients are for atoms at rest. Vzz is the tensor's principal value of largest size, in 10²¹ V/m², and η its asymmetry. C_Q is the size of eQVzz/h, for ¹⁹⁷Au, which has spin 3/2 and Q = +547 mb (Stone, IAEA, INDC(NDS)-0833, 2021). A site's number counts its element's sites in the structure's order. None is given as a value, since a gradient at Au didn't settle.", "The gradient at Au didn't settle, since its Vzz of about −0.29 changes by 0.11 on a coarser mesh of k-points.", "Vzz at other sites: Zn1 −0.08, Zn2 +0.64, Zn3 −1.36, Zn4 +0.03.", "At another element's site that isn't called unsure, a coarser mesh of k-points may change the gradient by up to a quarter, or by 0.04 × 10²¹ V/m² where it is small."]}, "run_times": {"this_property": ["r²SCAN single point with electric field gradients, 2 runs (9 atoms, 800 eV cutoff): 51 s (1,800 k-points) and 1.8 min (3,630 k-points) on 16 vCPUs (Intel Xeon)."]}}